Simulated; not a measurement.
{"formula": "Ba3MnRu2O9", "space_group": "P-3m1", "property": "band gap and magnetic moments under pressure", "method": {"name": "r²SCAN+U (U = 1.7 eV on Mn), from cells of slightly less and more volume with the shape and atoms relaxed, at 0 K", "program": "dft", "known_error": "In our tests of r²SCAN on nine mostly stiff crystals without moments, the gap's dE/d ln V was on average 1.0 eV from the measured one and its dE/dP 7 meV per GPa, though a soft crystal's error per GPa can be many times that, and those tests say nothing of a magnet's slopes."}, "notes": ["The remaining notes are on the crystal's structure and ground state.", "r²SCAN+U can choose the wrong magnetic order, or give one to a crystal that really has none."], "caution": "Some of these results are doubtful; see the notes after them.", "structure": {"cell": {"a": 5.725, "c": 7.025}, "sites": [["Ba", "1a", 0, 0, 0], ["Ba", "2d", "1/3", "2/3", 0.3335], ["Mn", "1b", 0, 0, 0.5], ["Ru", "2d", "1/3", "2/3", 0.8316], ["O", "3e", 0.5, 0, 0], ["O", "6i", 0.1744, 0.8256, 0.6782]], "relaxed_in": "r²SCAN+U (U = 1.7 eV on Mn)", "starting_structure": "a calculated one from the Alexandria database"}, "values": {"gap_slope_with_pressure_meV_per_GPa": null, "gap_slope_with_log_volume_eV": null, "least_direct_gap_slope_with_log_volume_eV": null, "log_moment_slope_with_log_volume": 0.42, "hydrostatic_bulk_modulus_GPa": 144}, "ground_state": {"method": "r²SCAN+U", "program": "dft", "energy_above_hull_meV_per_atom": 0, "band_gap_eV": 1.14, "magnetic_order": "antiferromagnetic"}, "notes_on_the_results": {"notes": ["With 2% less and more volume (steps of 0.02 in ln V), and the shape and atoms relaxed, in the same magnetic order, the pressure changes by +3.03 and −2.74 GPa, which is a bulk modulus of 144 GPa. Each 1% of volume changes a by 0.33% and c by 0.34%.", "The r²SCAN+U gap changes by −136 meV when squeezed and by +106 meV when stretched. Those make no single slope. The squeezed side alone gives a dE/d ln V of 6.82 eV and the stretched side 5.31, and neither counts as a result.", "The least direct gap changes by −136 meV when squeezed and by +104 meV when stretched. Those make no single slope. The squeezed side alone gives a dE/d ln V of 6.79 eV and the stretched side 5.20, and neither counts as a result.", "The integral of the spin density's size, which is 0.65 μB per atom, changes by −0.86% when squeezed and by +0.82% when stretched, so d ln m/d ln V is 0.42.", "The remaining notes are on the crystal's structure and ground state.", "The crystal has moments on Ru, which has no U, and in our tests on such compounds the gap in r²SCAN+U was typically a third of HSE06's.", "The ground state leaves out spin–orbit coupling, which is strong on Ru, and can change or remove the moments, and with them the order and any gap."]}, "run_times": {"this_property": ["r²SCAN+U relaxation in a fixed cell, 5 runs (30 atoms, 144 k-points, spin-polarised): from 27 s (2 steps) to 57 s (5 steps) on 16 vCPUs (Intel Xeon), summing to 3.4 min.", "r²SCAN+U single point with band energies, 3 runs (30 atoms, 144 k-points, spin-polarised): from 17 s to 32 s (both of those: bands at 20 k-points) on 16 vCPUs, summing to 79 s.", "Together these used 75 vCPU-minutes."]}}